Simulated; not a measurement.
{"formula": "Er3Al5O12", "space_group": "Ia-3d", "property": "sound speeds, the Debye temperature, and rough estimates of the thermal conductivity", "method": {"name": "Christoffel's equation for sound, starting from the crystal as relaxed in LAK", "program": "VASP 6.6.1", "run_in": "LAK", "by_quantity": ["Debye temperature, longitudinal speed of sound, transverse speed of sound: LAK, from the elastic constants"], "in_general": "The elastic constants, from strained cells in the ground state's own method, give the speeds and the Debye temperature. Cahill's model gives the conductivity of a glass, and Slack's formula a rough one for the crystal, with no scattering calculated and the anharmonicity guessed from Poisson's ratio. In our test on 51 measured crystals, with r²SCAN's elastic constants, Slack's was typically off by a factor of 2.6, either way. The ground state's own program gives the stresses. Our own scripts fit the elastic constants to them, and apply the published formulas.", "caveats": ["Our PAW files hold the 4f electrons of Er in the core, as those of a trivalent ion, so its 4f moments and levels are left out unless a method treats that shell by name."]}, "structure": {"cell": {"a": 12.005}, "sites": [["Er", "24c", 0.125, 0, 0.25], ["Al", "16a", 0, 0, 0], ["Al", "24d", 0.375, 0, 0.25], ["O", "96h", 0.0302, 0.0506, 0.6493]], "relaxed_in": "LAK", "starting_structure": "a measured one from the Crystallography Open Database"}, "values": {"longitudinal_sound_speed_of_a_polycrystal_in_km/s": 7.39, "shear_sound_speed_of_a_polycrystal_in_km/s": 4.28, "Debye_mean_of_the_sound_speeds_in_km/s": 4.75, "highest_sound_speed_in_any_direction_in_km/s": 7.43, "lowest_sound_speed_in_any_direction_in_km/s": 4.21, "acoustic_impedance_of_a_polycrystal_in_MRayl": 47.0, "Debye_temperature_from_the_elastic_constants_in_K": 640, "least_lattice_thermal_conductivity_at_300_K_by_Cahill's_model_in_W/(m_K)": 1.4, "lattice_thermal_conductivity_at_300_K_by_Slack's_formula_in_W/(m_K)": 6.3}, "notes_on_the_results": {"notes": ["Sound, from the elastic constants by VASP's LAK: in a polycrystal 7.39 km/s lengthwise and 4.28 in shear, from a bulk modulus of 192 GPa, a shear modulus of 117 GPa and a density of 6.36 g/cm³. Its acoustic impedance is 47.0 MRayl.", "The three waves' speeds in km/s are 7.34, 4.33 and 4.33 along a. Over all directions they range from 4.21 to 7.43.", "Debye temperature: 640 K, from a mean speed of 4.75 km/s, which is over the single crystal's directions and weights the slowest waves most.", "Cahill's model gives 1.40 W/(m K) at 300 K for the conductivity that its lattice would have as a glass, which is roughly the least that it could have.", "Slack's formula gives 6.3 W/(m K) at 300 K, for 80 atoms in the primitive cell and a Grüneisen parameter of 1.49, which is only guessed from Poisson's ratio, 0.25. No scattering of phonons was calculated."]}, "run_times": {"this_calculation": ["The learned potential PET-OMat, finite-difference Hessian to precondition DFT's relaxation, 2 runs (80 atoms): 28 to 29 s each on 4 vCPUs (AMD EPYC).", "VASP, LAK relaxation in a fixed cell for the elastic constants, 2 runs (80 atoms, 3×3×3 k-mesh, 3 steps): 37 to 38 min each on 32 vCPUs (AMD EPYC).", "Together these used 40 vCPU-hours."]}}